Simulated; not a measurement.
{"formula": "MgCuZn11", "space_group": "C2/m", "property": "optical response and colour of a metal", "method": {"name": "r²SCAN", "program": "dft", "known_error": "In our tests on 21 metals, its reflectance near 633 nm missed the measured one by 4 percentage points in the median, but by 19 to 28 in copper, TiN and AuAl₂, and in an earlier test by 38 in VN."}, "notes": ["The spectrum is that of independent particles, without local fields or spin–orbit coupling. The free electrons' damping isn't calculated, but taken as 0.1 eV. The transitions between bands are smeared by 0.1 eV, and their lifetimes, which would smooth peaks and dips, are left out.", "A reflectance is a flat surface's at normal incidence, and the colour is that of its mirror reflection in daylight. They and ε are means over polarisations. The film is free-standing and has that mean ε, and the sunlight is AM1.5G. The sphere is far smaller than the wavelength, and a value for a range is a mean over photon energy.", "The lowest plasmon is taken as the first energy at which ε₁ rises through zero with an ε₂ under 2, or under 5 if that zero is sharp. The strongest peak of energy loss can lie far higher. Over 8 eV ε₁ often grazes zero, so the plasmon can be many eV wide, and another zero could have counted. Its energy hasn't been tested against measurement."], "structure": {"cell": {"a": 5.061, "b": 12.372, "c": 6.585, "beta": 112.27}, "sites": [["Mg", "2a", 0, 0, 0], ["Cu", "2c", 0, 0, 0.5], ["Zn", "2d", 0, 0.5, 0.5], ["Zn", "4e", 0.25, 0.25, 0], ["Zn", "8j", 0.1138, 0.3923, 0.2183], ["Zn", "8j", 0.167, 0.1731, 0.3545]], "relaxed_in": "r²SCAN", "starting_structure": "a calculated one from the Alexandria database"}, "values": {"unscreened_plasma_energy_of_free_electrons_eV": 7.01, "least_unscreened_plasma_energy_over_polarisations_eV": 6.62, "polarisation_of_plasmon_and_onset": "in the direction in which the crystal conducts best", "lowest_plasmon_eV": 12.05, "interband_onset_eV": null, "reflectance_percent": {"450 nm": 79, "550 nm": 77, "633 nm": 77, "650 nm": 77}, "permittivity_at_633_nm": {"ε1": -25, "ε2": 27}, "interband_ε2": {"0.5 eV": 164, "0.75 eV": 101, "1 eV": 56, "1.25 eV": 41, "1.5 eV": 35, "2 eV": 26, "3 eV": 11, "5 eV": 2.6}, "plasmonic_quality_−ε1/ε2_at_633_nm": 0.92, "colour_CIELAB": {"L*": 90, "a*": 0, "b*": -1, "C*": 1}, "sunlight_absorbed_by_an_opaque_piece_percent": 19, "daylight_through_a_10_nm_film_percent": 13, "width_of_hyperbolic_range_eV": 0.0, "absorption_of_a_small_sphere_in_water_um2_per_um3": {"400 to 700 nm": 7.5, "700 to 1350 nm": 2.0}, "mean_interband_ε2_from_800_to_2500_nm": 72}, "ground_state": {"method": "r²SCAN", "program": "dft", "energy_above_hull_meV_per_atom": 37, "magnetic_order": "none"}, "notes_on_the_results": {"notes": ["The free electrons' plasma energy is 7.01 eV (7.5 along a, 6.9 along b and 6.6 perpendicular to the ab plane). The plasmon is given for light polarised in the direction in which the crystal conducts best. With the transitions between bands, the lowest plasmon lies at 12.05 eV, where that polarisation's ε₁ rises through zero and ε₂, with the free electrons' part, is 0.76.", "For light polarised in the direction in which the crystal conducts best, the ε₂ of the transitions between bands is already over 1 at 0.3 eV, the lowest energy that is looked at, so no onset is given. A clear window, in which it stays under 1 just above the plasmon, is looked for only where the plasmon lies under 5 eV.", "The absorption of a small sphere of it in water has no strong, clear peak between 0.5 and 5 eV, but rises to 96 μm² per μm³ by 5 eV. The sphere's plasmon needs ε₁ near −3.5 and a small ε₂."]}, "run_times": {"this_property": ["r²SCAN single point with independent-particle optics (13 atoms, 375 k-points, 143 bands, k·p interpolation between the k-points): 57 s on 16 vCPUs (AMD EPYC)."]}}